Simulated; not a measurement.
{"material": "amorphous Ti₅₄Ta₄₆ oxide", "family": "optical oxide films and glasses", "design": {"base": "Ti", "second": "Ta", "second_percent": 46, "third": null, "third_percent": 0, "fourth": null, "fourth_percent": 0}, "nominal_atomic_percent": {"O": 69.04, "Ta": 14.24, "Ti": 16.72}, "method": "One cell of this glass, which learned potentials quenched from the melt and DFT then relaxed. One cell's values scatter about the glass's. Springs kept the hot anions from pairing. So fast a quench leaves more disorder than a real glass has, and the composition may really crystallise or unmix. VASP then calculated the cells in r²SCAN+rVV10 at one k-point, without spin. A cell counts as relaxed if no force is over 0.15 eV/Å. A learned potential proposes how the ions follow a strain or a field, and directions in which it slides are pinned. That can leave one cell's modulus a fifth too high. The moduli are Voigt's averages, an upper bound. Neighbours are counted within 1.32 times the cation's usual distance to its three nearest anions, and their means are over the cations. The mean bond length averages each kind of bond's median. The formation energy is from the elements' crystals and molecules, whose runs had their own cutoff and k-meshes, with no correction. The electrons' responses are plain r²SCAN's. The spectrum is of independent electrons on a finer mesh, with the empty bands raised by HSE06's shift. Tauc's line is fitted where α is 30,000 to 200,000 per cm, and no gap is given where it ends well below the cells' lowest transitions. The index is at 633 nm, from ε∞ in a finite field, with that spectrum's dispersion.", "check_against_measurements": {"summary": "Against measurements on dense films and bulk glasses of oxides and oxynitrides, this method's mean error, and its root-mean-square error in a change, were: density 1% low and 5% (45 cases); Young's modulus 18% low and 21% (29 cases); index 1% high and 3% (34 cases); dielectric constant κ 3% low and 37% (76 cases); Tauc gap 13% low and 23% (31 cases, and 1 with no value). Over amorphous materials of all sorts, they were 1% high and 2% for 50 bond lengths, and 1% high and 13% for 53 coordination numbers. No formation energy or thermal conductivity was compared.", "properties": {"density": {"bar": "met", "least_change_taken_as_resolved": "12%"}, "Young's modulus": {"bar": "missed, with an error in a change of 21% (23% among films), against a bar of 11% and 64% for predicting no change", "least_change_taken_as_resolved": "26%"}, "refractive index": {"bar": "missed, with an error in a change of 4.1% among films, against a bar of 3.5% and 19% for predicting no change", "least_change_taken_as_resolved": "7%"}, "dielectric constant κ": {"bar": "missed, with an error in a change of 37% (45% among films), against a bar of 15% and 90% for predicting no change", "least_change_taken_as_resolved": "57%"}, "Tauc gap": {"bar": "missed, with an error in a change of 23%, against a bar of 9% and 39% for predicting no change", "least_change_taken_as_resolved": "26%"}, "mean bond length": {"bar": "missed, with an error in a change of 2.7% among films, against a bar of 2% and 22% for predicting no change", "least_change_taken_as_resolved": "4%"}, "mean coordination number": {"bar": "missed, with an error in a change of 13% (15% among films), against a bar of 10% and 69% for predicting no change", "least_change_taken_as_resolved": "17%"}}}, "atoms_in_the_cell": {"O": 69, "Ta": 14, "Ti": 17}, "density_g_per_cm3": 6.066, "youngs_modulus_gpa": 96.199, "mean_coordination": 5.774, "mean_bond_length_angstrom": 1.964, "formation_energy_ev_per_atom": -3.162, "static_dielectric_constant": 25.593, "refractive_index": 2.3, "tauc_gap_ev": 4.149, "bulk_modulus_gpa": 94.623, "shear_modulus_gpa": 36.15, "electronic_dielectric_constant": 5.017, "hse06_gap_between_levels_at_gamma_ev": 4.179, "failures": [], "structure_from_the_learned_potential": {"cubic_cell_side_angstrom": 10.706, "positions_angstrom": {"O": [[9.324, 0.007, 7.667], [2.769, 5.295, 6.401], [8.485, 7.668, 1.007], [0.3, 9.514, 6.349], [0.533, 1.954, 8.139], [1.539, 10.519, 8.702], [10.601, 5.917, 10.413], [7.384, 10.693, 0.604], [1.314, 7.127, 1.422], [8.738, 8.017, 9.143], [6.347, 0.957, 3.691], [0.448, 3.972, 6.741], [4.88, 0.361, 1.181], [1.362, 9.525, 2.336], [3.759, 8.526, 2.334], [6.111, 8.438, 10.627], [8.138, 2.063, 9.798], [4.522, 10.208, 8.49], [5.982, 6.699, 2.095], [7.672, 5.274, 0.467], [5.224, 2.932, 4.918], [6.483, 1.537, 7.24], [8.818, 2.568, 7.132], [5.162, 4.351, 7.754], [4.004, 2.775, 2.477], [2.185, 0.536, 6.081], [8.592, 3.255, 4.141], [1.935, 8.681, 4.678], [0.962, 6.526, 4.126], [9.723, 8.266, 3.818], [2.845, 8.491, 7.218], [3.467, 6.27, 3.424], [1.993, 4.496, 1.278], [3.717, 9.367, 10.571], [3.378, 0.125, 3.52], [2.589, 2.66, 9.979], [0.858, 6.645, 6.664], [1.912, 7.563, 9.362], [3.674, 2.543, 7.295], [9.053, 5.13, 8.662], [6.569, 7.9, 7.146], [7.477, 4.944, 6.421], [9.689, 5.341, 5.352], [4.832, 0.034, 5.841], [2.003, 0.408, 0.572], [9.42, 3.19, 1.635], [9.159, 7.779, 6.456], [7.046, 9.067, 3.166], [5.097, 1.767, 9.427], [0.507, 3.879, 3.733], [7.544, 9.988, 5.809], [2.591, 5.089, 9.116], [7.222, 10.166, 8.921], [5.13, 5.711, 5.474], [7.16, 6.81, 4.415], [3.787, 6.626, 0.315], [2.709, 3.797, 4.602], [1.152, 1.791, 2.562], [7.003, 2.55, 1.58], [4.875, 8.569, 4.676], [5.072, 4.486, 10.557], [10.48, 1.474, 0.106], [8.739, 5.694, 2.901], [4.386, 6.751, 8.103], [9.933, 9.751, 0.403], [10.458, 1.448, 5.153], [6.683, 6.275, 9.252], [9.49, 0.795, 2.459], [6.529, 4.349, 3.287]], "Ta": [[0.381, 0.693, 6.749], [4.19, 3.414, 9.308], [8.229, 7.626, 2.929], [1.118, 4.963, 5.3], [9.273, 4.331, 7.044], [2.154, 7.725, 2.94], [5.588, 6.42, 0.233], [8.047, 8.963, 7.369], [4.229, 3.989, 6.019], [5.479, 10.22, 10.286], [5.167, 6.901, 3.92], [1.804, 5.975, 10.652], [0.103, 7.933, 5.463], [2.204, 3.308, 2.708]], "Ti": [[8.859, 6.29, 10.065], [5.976, 6.184, 7.584], [6.27, 10.102, 4.553], [2.782, 9.259, 8.878], [7.972, 4.222, 1.91], [8.509, 1.597, 0.826], [4.825, 1.03, 7.421], [2.578, 6.698, 7.754], [1.252, 1.433, 9.76], [3.187, 10.088, 5.108], [3.301, 10.24, 1.684], [8.022, 1.275, 8.2], [8.324, 9.214, 10.612], [7.906, 5.001, 4.592], [0.346, 0.104, 1.502], [5.744, 2.563, 3.095], [10.013, 2.305, 3.539]]}}, "structure_relaxed_by_dft": {"cubic_cell_side_angstrom": 10.681, "positions_angstrom": {"O": [[9.284, 0.008, 7.7], [2.767, 5.294, 6.396], [8.448, 7.679, 0.964], [0.207, 9.468, 6.304], [0.534, 1.951, 8.168], [1.477, 10.464, 8.734], [10.568, 5.919, 10.412], [7.371, 10.629, 0.638], [1.352, 7.114, 1.418], [8.756, 8.046, 9.077], [6.358, 0.886, 3.64], [0.449, 3.92, 6.664], [4.888, 0.363, 1.193], [1.429, 9.469, 2.315], [3.881, 8.451, 2.434], [6.088, 8.412, 10.546], [8.168, 2.028, 9.842], [4.468, 10.215, 8.488], [5.998, 6.602, 1.982], [7.691, 5.258, 0.357], [5.241, 2.92, 4.871], [6.461, 1.555, 7.238], [8.812, 2.562, 7.173], [5.173, 4.408, 7.695], [4.002, 2.741, 2.441], [2.219, 0.485, 6.18], [8.624, 3.198, 4.35], [1.876, 8.662, 4.674], [0.938, 6.516, 4.075], [9.579, 8.246, 3.783], [2.81, 8.495, 7.207], [3.498, 6.266, 3.445], [1.978, 4.473, 1.276], [3.704, 9.324, 10.579], [3.394, 0.082, 3.563], [2.587, 2.667, 9.973], [0.856, 6.634, 6.637], [1.888, 7.535, 9.337], [3.687, 2.608, 7.273], [9.129, 5.184, 8.55], [6.509, 7.995, 7.129], [7.454, 4.944, 6.371], [9.684, 5.386, 5.294], [4.84, 0.104, 5.827], [2.049, 0.417, 0.615], [9.359, 3.176, 1.74], [9.073, 7.692, 6.426], [6.672, 8.797, 3.201], [5.078, 1.785, 9.407], [0.517, 3.845, 3.734], [7.584, 9.984, 5.732], [2.584, 5.072, 9.07], [7.181, 10.168, 8.903], [5.105, 5.779, 5.419], [7.081, 6.715, 4.36], [3.752, 6.6, 0.299], [2.743, 3.825, 4.565], [1.16, 1.735, 2.617], [6.965, 2.516, 1.529], [4.749, 8.598, 4.866], [5.082, 4.503, 10.455], [10.501, 1.518, 0.204], [8.682, 5.671, 2.839], [4.375, 6.794, 8.161], [9.934, 9.786, 0.401], [10.49, 1.411, 5.186], [6.726, 6.277, 9.143], [9.48, 0.764, 2.506], [6.581, 4.249, 3.243]], "Ta": [[0.399, 0.652, 6.792], [4.16, 3.428, 9.223], [8.129, 7.547, 2.863], [1.141, 4.951, 5.279], [9.249, 4.324, 6.964], [2.175, 7.676, 2.964], [5.568, 6.415, 0.124], [8.057, 8.973, 7.331], [4.297, 4.083, 5.938], [5.469, 10.199, 10.248], [5.173, 7.116, 3.788], [1.816, 5.948, 10.637], [0.023, 7.87, 5.417], [2.209, 3.275, 2.703]], "Ti": [[8.859, 6.299, 9.97], [5.936, 6.257, 7.509], [6.199, 10.077, 4.608], [2.754, 9.235, 8.888], [7.892, 4.207, 1.802], [8.508, 1.553, 0.893], [4.788, 1.072, 7.405], [2.558, 6.694, 7.729], [1.251, 1.449, 9.78], [3.185, 9.999, 5.155], [3.347, 10.203, 1.714], [7.988, 1.294, 8.223], [8.348, 9.225, 10.554], [7.876, 4.941, 4.553], [0.393, 0.114, 1.552], [5.73, 2.494, 3.073], [10.004, 2.287, 3.604]]}}, "run_times": ["melt and quench on the learned potential PET-MAD-S 1.6 (with VASP's single points, to correct its pressure), 6 runs (97 to 100 atoms): 6,139 to 10,941 s each on 4 vCPUs (AMD EPYC).", "r²SCAN+rVV10 relaxation in VASP, 6 runs (97 to 100 atoms): 467 to 6,680 s each on 16 vCPUs (AMD EPYC, Intel Xeon).", "r²SCAN response to a field in VASP, 4 runs (97 to 100 atoms): 965 to 3,062 s each on 16 vCPUs (AMD EPYC, Intel Xeon).", "r²SCAN+rVV10 force constants in VASP, 4 runs (97 to 100 atoms): 601 to 1,209 s each on 16 vCPUs (AMD EPYC, Intel Xeon).", "r²SCAN+rVV10 elastic constants in VASP, 6 runs (97 to 100 atoms): 786 to 1,702 s each on 16 vCPUs (AMD EPYC, Intel Xeon).", "HSE06 levels in VASP, 4 runs (97 to 100 atoms): 278 to 344 s each on 16 vCPUs (AMD EPYC).", "r²SCAN optical spectrum in VASP, 4 runs (97 to 100 atoms): 575 to 1,080 s each on 16 vCPUs (AMD EPYC, Intel Xeon)."]}